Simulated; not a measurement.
{"formula": "MoO(SO4)", "space_group": "P-1", "property": "effective masses", "method": {"name": "r²SCAN+U without spin–orbit coupling or phonons, as the bare bands' conductivity masses, averaged over each edge's carriers at 300 K", "program": "The DFT code and BoltzTraP2 26.3.1", "known_error": "We have no test on magnets, whose masses depend strongly on the functional and the U."}, "notes": ["A carrier's mass is the harmonic mean over directions.", "The distance to the next band is the least at one k-point, among the states within 0.1 eV of the edge.", "The moments are held in their order, which a real crystal may have lost at 300 K. Another order, even of nearly the same energy, can halve or double a heavy mass.", "Values are capped at 50 mₑ. A heavier mass is only rough, and the interpolation's noise can make it far too light.", "These masses can depend strongly on the U, and with the same U two codes differed by a quarter in one of our tests. Real carriers in such a crystal may hop as small polarons, which are left out.", "The remaining notes are on the crystal's structure and ground state.", "The gap in r²SCAN+U may be too narrow, but a U on Mo or W can also open a gap in a crystal that is really a metal.", "r²SCAN+U can choose the wrong magnetic order, or give one to a crystal that really has none."], "structure": {"cell": {"a": 5.181, "b": 5.268, "c": 7.367, "alpha": 110.07, "beta": 108.97, "gamma": 92.44}, "sites": [["Mo", "1a", 0, 0, 0], ["Mo", "1g", 0, 0.5, 0.5], ["S", "2i", 0.396, 0.1415, 0.7522], ["O", "2i", 0.0645, 0.2954, 0.236], ["O", "2i", 0.2946, 0.1865, 0.9258], ["O", "2i", 0.2767, 0.8687, 0.5865], ["O", "2i", 0.2987, 0.8258, 0.164], ["O", "2i", 0.3351, 0.3565, 0.6688]], "relaxed_in": "r²SCAN+U (U = 2.7 eV on Mo)", "starting_structure": "a calculated one from the Alexandria database"}, "values": {"electron_mass_mₑ": 1.2, "electron_masses_by_direction_mₑ": {"along [011]": 0.39, "along [110]": "over 50", "at 23° from [1−11]": "over 50"}, "electron_density_of_states_mass_mₑ": 6.8, "effective_density_of_conduction_states_at_300_K_per_cm3": 4.5e+20, "distance_to_the_next_conduction_band_of_its_spin_eV": 0.0, "hole_mass_mₑ": 0.67, "hole_masses_by_direction_mₑ": {"along [011]": 0.22, "at 21° from [1−11]": 26, "at 3° from [110]": "over 50"}, "hole_density_of_states_mass_mₑ": 4.8, "effective_density_of_valence_states_at_300_K_per_cm3": 2.6e+20, "distance_to_the_next_valence_band_of_its_spin_eV": 0.09}, "ground_state": {"method": "r²SCAN+U", "program": "dft", "energy_above_hull_meV_per_atom": 0, "magnetic_order": "antiferromagnetic"}, "notes_on_the_results": {"notes": ["Electrons: 0.39 mₑ along [011], 61 along [110] and 250 at 23° from [1−11], with a harmonic mean of 1.16. Their density-of-states mass, with all bands and valleys, is 6.85 mₑ. At the edge's own wavevector, the next band of its spin lies 0.04 eV higher. Among the states within 0.1 eV of the edge, that vertical distance falls to zero.", "Holes: 0.22 mₑ along [011], 25.7 at 21° from [1−11] and 330 at 3° from [110], with a harmonic mean of 0.67. Their density-of-states mass, with all bands and valleys, is 4.81 mₑ. At the edge's own wavevector, the next band of its spin lies 0.16 eV lower. Among the states within 0.1 eV of the edge, that vertical distance falls to about 0.09 eV.", "The magnetic cell is twice as large as the crystal's primitive cell. That folds the bands, so the next band can be the same one, brought from another wavevector."]}, "run_times": {"this_property": ["r²SCAN+U single point with band energies, 5 runs (28 atoms, 120 k-points, spin-polarised): from 52 s (bands at 92 k-points) to 84 s (bands at 320 k-points) on 16 vCPUs (AMD EPYC), summing to 5.7 min.", "BoltzTraP2, band interpolation and Boltzmann transport (28 atoms, 8 bands, 619 irreducible k-points): 11 s on 4 vCPUs (Intel Xeon).", "Together these used 92 vCPU-minutes."]}}